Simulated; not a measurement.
{"formula": "KNa5Br6", "space_group": "C2/m", "property": "relaxed structure and formation energy", "method": {"name": "r²SCAN+rVV10", "program": "dft"}, "notes": ["A learned potential took the relaxation's first steps, and DFT finished it. No distortion of lower symmetry was looked for, except any that an order of spins or orbitals brings, so the crystal may be unstable against one.", "The hull is built from a list of measured and predicted phases of these elements, in the same method. Most of those were relaxed by a learned potential and then loosely by DFT, which in a few left the potential's cell as it was.", "A label such as Na1 counts that element's sites, in the structure's order.", "The formation energy is relative to bcc K, bcc Na and solid Br₂.", "Our list of phases has no other structure of this formula, so none was compared.", "The gap of a halide in r²SCAN+rVV10 is typically 25 to 35% too narrow, by our tests."], "values": {"formation_energy_eV_per_atom": -1.817, "energy_above_hull_meV_per_atom": 13, "cohesive_energy_eV_per_atom": 3.11, "band_gap_eV": 4.9, "gap_is_direct": true, "least_direct_gap_eV": 4.9, "density_g_per_cm3": 3.22, "volume_Å3_per_atom": 27.23, "magnetic_order": "none", "dimensions_of_bonding": 3, "is_polar": false, "nearest_neighbours_Å": {"Na–Br": 2.87, "K–Br": 3.14}, "neighbours": {"K": "6 Br (4 at 3.14 and 2 at 3.15 Å) [KBr₆ octahedron]", "Na1": "6 Br (2 at 2.87 and 4 at 3.03 Å) [NaBr₆ octahedron, angles 85 to 95°]", "Na2": "6 Br (4 at 2.99 and 2 at 3.02 Å) [NaBr₆ octahedron, angles 88 to 95°]", "Na3": "6 Br (2 at 2.90, 2 at 2.99 and 2 at 3.04 Å) [NaBr₆ octahedron, angles 87 to 96°]", "Br1": "5 Na (1 at 2.87, 2 at 2.99 and 2 at 3.02 Å) and 1 K at 3.15 Å", "Br2": "5 Na at 2.90 to 3.04 Å and 1 K at 3.14 Å"}, "lowest_mixture_of_other_formulas": [{"formula": "NaBr", "space_group": "Fm-3m", "share_of_atoms": 0.833, "formation_energy_eV_per_atom": -1.8, "structure_is_from": "the Materials Project"}, {"formula": "KBr", "space_group": "Fm-3m", "share_of_atoms": 0.167, "formation_energy_eV_per_atom": -1.979, "structure_is_from": "the Materials Project"}], "energy_above_that_mixture_meV_per_atom": 13}, "structure": {"cell": {"a": 7.376, "b": 12.77, "c": 7.364, "beta": 109.56}, "sites": [["K", "2a", 0, 0, 0], ["Na", "2d", 0, 0.5, 0.5], ["Na", "4g", 0, 0.3326, 0], ["Na", "4h", 0, 0.1639, 0.5], ["Br", "4i", 0.2616, 0, 0.7388], ["Br", "8j", 0.2385, 0.3251, 0.7427]], "relaxed_in": "r²SCAN+rVV10", "before_relaxation": {"source": "a calculated one from the Alexandria database", "space_group": "C2/m", "cell": {"a": 7.537, "b": 13.067, "c": 7.528, "beta": 109.61}, "sites": [["K", "2a", 0, 0, 0], ["Na", "2d", 0, 0.5, 0.5], ["Na", "4g", 0, 0.3323, 0], ["Na", "4h", 0, 0.165, 0.5], ["Br", "4i", 0.2611, 0, 0.7376], ["Br", "8j", 0.2387, 0.3251, 0.7437]]}}, "notes_on_the_results": {"notes": ["Through their 6 Br, Na1 and Na3 each share edges with 10 Na, and corners with 4 Na (Na–Br–Na 175°). Through its 6 Br, Na2 shares edges with 9 Na, and corners with 6 Na (Na–Br–Na 175°). That count leaves out K.", "The relaxed crystal is itself among the listed phases, one from Alexandria.", "No moments survive from a start with parallel spins.", "The band gap is direct, at Γ."], "on_the_method": {"known_error": "On compounds with a large volume per atom in our tests, it missed measured formation enthalpies by 0.06 eV per atom and volumes by 1.7% on average. Its competing phases and elements may have used any of our builds. Put on one zero, their energies agreed within 0.13 meV per atom in nine of ten, but about one magnetic run in fifty ended in another state."}}, "run_times": {"relaxation_and_ground_state": ["The learned potential PET-MAD, first guess at the structure, which DFT may not use (12 atoms): 13 s on 4 vCPUs (Intel Xeon).", "r²SCAN+rVV10 single point (12 atoms, 3×3×3 k-mesh, spin-polarised): 17 s on 4 vCPUs (Intel Xeon).", "r²SCAN+rVV10 single point (12 atoms, 5×5×5 k-mesh): 4 s on 16 vCPUs (AMD EPYC).", "r²SCAN+rVV10 relaxation (12 atoms, 3×3×3 k-mesh, 4 steps): 5 s on 16 vCPUs (AMD EPYC).", "r²SCAN+rVV10 single point with band energies (12 atoms, 3×3×3 k-mesh, bands at 83 k-points): 5 s on 16 vCPUs (AMD EPYC).", "r²SCAN+rVV10 single point with band energies (12 atoms, 3×3×3 k-mesh, bands at 5 k-points): 9 s on 4 vCPUs (Intel Xeon).", "Together these used 6.3 vCPU-minutes."]}}